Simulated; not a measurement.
{"formula": "CsSmZnTe3", "space_group": "Cmcm", "property": "effective masses", "method": {"name": "r²SCAN+rVV10 without spin–orbit coupling or phonons, as the bare bands' conductivity masses, averaged over each edge's carriers at 300 K", "program": "Our DFT code and BoltzTraP2 26.3.1", "known_error": "We have no test with 4f electrons in the core, and in our tests against HSE06 with spin–orbit coupling, r²SCAN's mean masses were 8% off for the electrons of 12 semiconductors and 13% off for the holes of nine, which were mostly too light."}, "notes": ["A carrier's mass is the harmonic mean over directions.", "The distance to the next band is the least at one k-point, among the states within 0.1 eV of the edge.", "Spin–orbit coupling on its heavy atoms can change the masses markedly.", "Real 4f levels, which are left out, can lie within the gap, and then take the place of a band edge.", "Coordinates of k are in the reciprocal axes of the conventional cell.", "The remaining notes are on the crystal's structure and ground state.", "Sm is calculated as trivalent, with its 4f electrons held in the core, so their moment and levels are left out. Its PAW file is pslibrary's, regenerated with an added f projector that was set by agreement with VASP.", "Sm's empty 4f level may really lie below the conduction band, and narrow the gap.", "The gap in r²SCAN+rVV10 is typically 20 to 30% too narrow, by our tests.", "With spin–orbit coupling a gap in r²SCAN+rVV10 is usually too narrow, so it needn't be nearer the real one than the gap without.", "The ground state's values with spin–orbit coupling are our DFT code's without it, plus the changes that VASP finds in r²SCAN, since our DFT code can't add it with our PAW files that hold 4f electrons in the core."], "caution": "The crystal's structure or ground state is in some doubt; see the notes after the results.", "structure": {"cell": {"a": 4.433, "b": 16.716, "c": 11.788}, "sites": [["Cs", "4c", 0, 0.2567, 0.25], ["Sm", "4a", 0, 0, 0], ["Zn", "4c", 0, 0.5404, 0.25], ["Te", "4c", 0, 0.9417, 0.25], ["Te", "8f", 0, 0.3749, 0.5609]], "relaxed_in": "r²SCAN+rVV10", "starting_structure": "a measured one from the Crystallography Open Database"}, "values": {"electron_mass_mₑ": 0.55, "electron_masses_by_direction_mₑ": {"along a": 0.23, "along c": 1.2, "along b": 3.4}, "electron_density_of_states_mass_mₑ": 0.96, "effective_density_of_conduction_states_at_300_K_per_cm3": 2.3e+19, "conduction_bottom_at": "zone-boundary point k = (0, 1, 0)", "distance_to_the_next_conduction_band_eV": 0.2, "hole_mass_mₑ": 0.46, "hole_masses_by_direction_mₑ": {"along a": 0.18, "along c": 1.7, "along b": 2.2}, "hole_density_of_states_mass_mₑ": 0.78, "effective_density_of_valence_states_at_300_K_per_cm3": 1.7e+19, "valence_top_at": "Γ", "distance_to_the_next_valence_band_eV": 0.1}, "ground_state": {"method": "r²SCAN+rVV10", "program": "our DFT code", "energy_above_hull_meV_per_atom": 0, "magnetic_order_without_4f_moments": "none"}, "notes_on_the_results": {"notes": ["The remaining notes are on the crystal's structure and ground state.", "The ground state's band edges weren't searched for again with spin–orbit coupling, so its gap with that may be too wide."]}, "run_times": {"this_property": ["Our DFT code, r²SCAN+rVV10 single point with band energies, 6 runs (12 atoms, 24 k-points): from 5 s (bands at 28 k-points) to 28 s (bands at 320 k-points) on 16 vCPUs (AMD EPYC), summing to 1.8 min.", "BoltzTraP2, band interpolation and Boltzmann transport (12 atoms, 6 bands, 581 irreducible k-points): 7 s on 4 vCPUs (Intel Xeon).", "Together these used 29 vCPU-minutes."]}}